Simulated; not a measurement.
{"formula": "Cs2LiCr(CN)6", "space_group": "P2_1/c", "property": "magnetic ground state among collinear orders", "method": {"name": "r²SCAN", "program": "dft", "known_error": "On insulators without a U in our tests, it told rightly whether a magnet has a net moment or is an antiferromagnet in 124 of 135, missed measured ordered moments by 0.4 μB on average, and gave an order to 9 of 22 that really have none."}, "notes": ["The moments are spins alone, and a site's is that within a sphere whose radius is about 0.4 of its atom's shortest bond.", "A label such as N1 counts that element's sites, in the structure's order."], "caution": "Some of these results are doubtful; see the notes after them.", "structure": {"cell": {"a": 7.513, "b": 7.615, "c": 13.043, "beta": 124.81}, "sites": [["Cs", "4e", 0.2409, 0.0333, 0.7496], ["Li", "2a", 0, 0, 0], ["Cr", "2d", 0.5, 0, 0.5], ["C", "4e", 0.2708, 0.1653, 0.4839], ["C", "4e", 0.344, 0.0033, 0.3104], ["C", "4e", 0.3169, 0.7116, -0.0175], ["N", "4e", 0.1412, 0.2402, 0.9751], ["N", "4e", 0.2534, 0.007, 0.2025], ["N", "4e", 0.211, 0.6686, 0.4712]], "relaxed_in": "r²SCAN", "starting_structure": "a measured one from the Crystallography Open Database"}, "values": {"magnetic_order": "antiferromagnetic", "kind_of_order_is_decided_in_this_method": true, "net_moment_μB_per_formula_unit": 0.0, "site_moments_μB": {"Cr": [2.24, -2.24], "N1": [0.04, -0.04], "N2": [0.04, -0.04], "N3": [0.04, -0.04]}, "list_of_orders": [{"order": "the ground state's order (spins opposed in none of the Cr–Cr pairs at 7.51 Å and all at 7.55 Å)", "energy_meV_per_magnetic_atom": -1.2}, {"order": "spins opposed in all of the Cr–Cr pairs at 7.51 Å and all at 7.55 Å", "energy_meV_per_magnetic_atom": -0.9}, {"order": "spins opposed in all of the Cr–Cr pairs at 7.51 Å and none at 7.55 Å", "energy_meV_per_magnetic_atom": -0.9}, {"order": "spins opposed in none of the Cr–Cr pairs at 7.51 Å and half at 7.55 Å", "energy_meV_per_magnetic_atom": -0.8}, {"order": "parallel spins", "energy_meV_per_magnetic_atom": 0}]}, "ground_state": {"method": "r²SCAN", "program": "dft", "energy_above_hull_meV_per_atom": 160}, "notes_on_the_results": {"notes": ["By their coarse meshes of k-points, the list's energies can be several meV off.", "Spins are parallel out to 7.51 Å, and opposed in all of the Cr–Cr pairs at 7.55 Å and in all at 7.59 Å. The spins form alternating (001) layers, 5.4 Å apart. The spins lie 7.5 Å or more apart and hardly couple, so they would be paramagnetic at all but the lowest temperatures.", "This is the lowest state found from seven collinear starts. The list's distances and energies, per Cr, are from rougher runs with fewer k-points, on the structure relaxed from parallel spins. With the full k-points, and relaxed only where that promised a gain, this state lies 1.2 meV per Cr below parallel spins. The list leaves out further states, from −0.8 up.", "Without a U, the gap in r²SCAN of a compound with moments on an open d shell can be several times too narrow."]}}